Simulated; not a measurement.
{"formula": "FeAl2TeO8", "space_group": "Cmmm", "property": "effective masses", "method": {"name": "r²SCAN+U without spin–orbit coupling or phonons, as the bare bands' conductivity masses, averaged over each edge's carriers at 300 K", "program": "The DFT code and BoltzTraP2 26.3.1"}, "notes": ["A carrier's mass is the harmonic mean over directions.", "The distance to the next band is the least at one k-point, among the states within 0.1 eV of the edge.", "The moments are held in their order, which a real crystal may have lost at 300 K. Another order, even of nearly the same energy, can halve or double a heavy mass.", "These masses can depend strongly on the U, and with the same U two codes differed by a quarter in one of our tests. Real carriers in such a crystal may hop as small polarons, which are left out.", "The remaining notes are on the crystal's structure and ground state.", "In our tests on oxides, the gap in r²SCAN with a U missed measured ones by 0.5 eV on average, and was about as often too wide as too narrow.", "r²SCAN+U can choose the wrong magnetic order, or give one to a crystal that really has none."], "caution": "Some of these results are doubtful; see the notes after them.", "values": {"electron_mass_mₑ": 4.3, "electron_masses_by_direction_mₑ": {"along c": 2.8, "along b": 4.3, "along a": 9.3}, "electron_density_of_states_mass_mₑ": 7.7, "effective_density_of_conduction_states_at_300_K_per_cm3": 5.3e+20, "distance_to_the_next_conduction_band_of_its_spin_eV": 0.01, "hole_mass_mₑ": 1.6, "hole_masses_by_direction_mₑ": {"along a": 1.3, "along b": 1.6, "along c": 1.9}, "hole_density_of_states_mass_mₑ": 1.5, "effective_density_of_valence_states_at_300_K_per_cm3": 4.8e+19, "distance_to_the_next_valence_band_of_its_spin_eV": 0.42}, "structure": {"cell": {"a": 6.142, "b": 6.376, "c": 5.813}, "sites": [["Fe", "2a", 0, 0, 0], ["Al", "4l", 0, 0.5, 0.2406], ["Te", "2d", 0, 0, 0.5], ["O", "4g", 0.3005, 0, 0], ["O", "4h", 0.3105, 0, 0.5], ["O", "8n", 0, 0.1952, 0.2476]], "relaxed_in": "r²SCAN+U (U = 2.5 eV on Fe)", "starting_structure": "a calculated one from the Alexandria database"}, "ground_state": {"method": "r²SCAN+U", "program": "dft", "energy_above_hull_meV_per_atom": 90, "magnetic_order": "antiferromagnetic"}, "notes_on_the_results": {"notes": ["The gap of these bands, 1.61 eV, is well under HSE06's, 2.94, but HSE06 can overstate the gaps of such compounds, so either may be the nearer.", "The magnetic cell is twice as large as the crystal's primitive cell. That folds the bands, so the next band can be the same one, brought from another wavevector."], "on_the_method": {"known_error": "We have no test on magnets or on bands as narrow as its electrons', whose masses depend strongly on the functional and the U, and whose real carriers often hop as small polarons."}}, "run_times": {"this_property": ["r²SCAN+U single point with band energies, 6 runs (24 atoms, 210 k-points, spin-polarised): from 15 s (bands at 1 k-point) to 71 s (bands at 302 k-points) on 16 vCPUs (AMD EPYC), summing to 4.5 min.", "BoltzTraP2, band interpolation and Boltzmann transport (24 atoms, 10 bands, 598 irreducible k-points): 9 s on 4 vCPUs (AMD EPYC).", "Together these used 73 vCPU-minutes."]}}